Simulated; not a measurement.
{"formula": "ScCuGa5", "space_group": "P4/mmm", "property": "orbital make-up of the electronic states", "method": {"name": "r²SCAN, with Löwdin's projections of the states", "program": "our DFT code", "known_error": "In our tests on 61 crystals, our DFT code and VASP agreed within 0.05 eV on a centre and 1 point on a share nine times in ten, but another choice of orbitals often changes a share by 10 to 60% of itself, and typically moves a centre by 0.1 eV, or by 0.3 for an early metal's d and 0.7 for a metal's p."}, "notes": ["Our DFT code projects the states on free atoms' orbitals, made orthogonal by Löwdin's method, and our own script averages over energy, so counts and shares are approximate.", "A shell's centre is the mean energy of the middle 80% of its filled states, over all its element's atoms, and its marks are the means around their 10% and 90% points. Its count includes its share of the bonds, so a formally empty shell has one too.", "Energies are from the Fermi level, and states are counted down to −12 eV, or −17 for Sc 3d, Ga 4s and Ga 4p. A shell may have gaps between its marks, so its centre is a mean and needn't be a level. Weight in a distant band can pull a mark far out, and the centre too.", "Densities of states are of both spins, and are converged to about 5%, except beside narrow peaks and in dips. Those at the Fermi level are averaged over about 0.1 eV, so beside a steep edge they take in its tail.", "The rest of the states lies in shells that aren't named, such as most elements' outer s, or in no orbital, as between the atoms. Most metals' empty p shells aren't projected on, so their neighbours' counts and shares take in part of that weight.", "The d shell of Sc is wide enough to take in part of the neighbours' states, so its weight in the filled states and at the Fermi level can be too high."], "values": {"filled_shells": {"Sc 3d": {"electrons_per_atom": 2.1, "centre_eV": -2.56, "lower_mark_eV": -6.6, "upper_mark_eV": -0.4}, "Cu 3d": {"electrons_per_atom": 9.6, "centre_eV": -4.33, "lower_mark_eV": -5.3, "upper_mark_eV": -3.2}, "Ga 4s": {"electrons_per_atom": 1.1, "centre_eV": -6.67, "lower_mark_eV": -10.2, "upper_mark_eV": -1.9}, "Ga 4p": {"electrons_per_atom": 2.1, "centre_eV": -4.12, "lower_mark_eV": -8.9, "upper_mark_eV": -1.0}}, "states_at_the_fermi_level_per_eV_per_atom": 0.35, "mean_states_per_eV_per_atom_in_ranges_from_the_fermi_level": {"−1.5 to 0 eV": 0.31, "−0.3 to 0 eV": 0.31, "0 to 0.3 eV": 0.38, "0 to 1.5 eV": 0.41}, "shares_at_the_fermi_level_percent": {"Ga 4p": 48, "Sc 3d": 22, "Ga 4s": 20, "Cu 3d": 6, "the rest": 5}, "states_at_the_fermi_level_per_eV_per_atom_of_its_element": {"Sc 3d": 0.54, "Cu 3d": 0.14, "Ga 4s": 0.095, "Ga 4p": 0.23}}, "structure": {"cell": {"a": 4.219, "c": 6.547}, "sites": [["Sc", "1a", 0, 0, 0], ["Cu", "1b", 0, 0, 0.5], ["Ga", "1c", 0.5, 0.5, 0], ["Ga", "4i", 0, 0.5, 0.2956]], "relaxed_in": "r²SCAN", "starting_structure": "a calculated one from the Alexandria database"}, "ground_state": {"method": "r²SCAN", "program": "our DFT code", "energy_above_hull_meV_per_atom": 30, "magnetic_order": "none"}, "notes_on_the_results": {"notes": ["Within 1.5 eV of the Fermi level the density of states, per eV and atom and averaged over about 0.1 eV, is highest (0.51) at the upper end of that range. Within 1.5 eV of the Fermi level it is lowest (0.25) at −0.75 eV."]}, "run_times": {"this_property": ["Our DFT code, r²SCAN single point with density of states (7 atoms, 486 k-points, 2,560-point k-mesh for the density of states): 37 s on 4 vCPUs (AMD EPYC)."]}}